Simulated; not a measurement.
{"formula": "Li3BaP2", "space_group": "C2/m", "property": "relaxed structure and formation energy", "method": {"name": "r²SCAN", "program": "dft", "known_error": "On compounds other than oxides and halides in our tests, it missed measured formation enthalpies by 0.06 eV per atom and volumes by 1.6% on average. Its competing phases and elements may have used any of our builds. Put on one zero, their energies agreed within 0.13 meV per atom in nine of ten, but about one magnetic run in fifty ended in another state."}, "notes": ["A learned potential took the relaxation's first steps, and DFT finished it. No distortion of lower symmetry was looked for, except any that an order of spins or orbitals brings, so the crystal may be unstable against one.", "The hull is built from a list of measured and predicted phases of these elements, in the same method. Most of those were relaxed by a learned potential and then loosely by DFT, which in a few left the potential's cell as it was.", "A label such as Li1 counts that element's sites, in the structure's order.", "The formation energy is relative to bcc Li, bcc Ba and black P (measured enthalpies usually start from red P or else from white P, which lies higher).", "Our list of phases has no other structure of this formula, so none was compared."], "values": {"formation_energy_eV_per_atom": -0.96, "energy_above_hull_meV_per_atom": 5, "cohesive_energy_eV_per_atom": 3.22, "band_gap_eV": 0.73, "gap_is_direct": false, "least_direct_gap_eV": 0.87, "density_g_per_cm3": 3.09, "volume_Å3_per_atom": 19.71, "magnetic_order": "none", "dimensions_of_bonding": 3, "is_polar": false, "nearest_neighbours_Å": {"P–P": 2.25, "Li–P": 2.51, "Li–Li": 2.62, "Ba–P": 3.23}, "neighbours": {"Li1": "4 P (1 at 2.53, 2 at 2.59 and 1 at 3.04 Å) and 5 Li (1 at 2.80, 2 at 2.85 and 2 at 3.10 Å) [LiP₄ tetrahedron, uneven bonds, angles 100 to 121°]", "Li2": "5 Li (1 at 2.62, 2 at 2.93 and 2 at 3.10 Å) and 4 P (1 at 2.63, 1 at 2.68 and 2 at 2.72 Å) [LiP₄ tetrahedron, angles 104 to 114°]", "Li3": "3 P (2 at 2.51 and 1 at 2.52 Å) and 1 Li at 2.62 Å [LiP₃, with angles of 119 and 121°]", "Ba": "7 P at 3.23 to 3.48 Å and 8 Li at 3.33 to 3.56 Å", "P1": "7 Li at 2.51 to 3.04 Å and 3 Ba (2 at 3.42 and 1 at 3.48 Å)", "P2": "1 P at 2.25 Å, 4 Li (1 at 2.52, 2 at 2.59 and 1 at 2.63 Å) and 4 Ba (2 at 3.23 and 2 at 3.33 Å)"}, "lowest_mixture_of_other_formulas": [{"formula": "Li4BaP2", "space_group": "R-3m", "share_of_atoms": 0.583, "formation_energy_eV_per_atom": -0.943, "structure_is_by_analogy": true}, {"formula": "Li2BaP2", "space_group": "I4/mmm", "share_of_atoms": 0.417, "formation_energy_eV_per_atom": -0.995, "structure_is_from": "OQMD"}], "energy_above_that_mixture_meV_per_atom": 5}, "structure": {"cell": {"a": 15.398, "b": 4.352, "c": 7.717, "beta": 113.84}, "sites": [["Li", "4i", 0.0246, 0, 0.3444], ["Li", "4i", 0.3195, 0, 0.552], ["Li", "4i", 0.3986, 0, 0.3082], ["Ba", "4i", 0.1533, 0, 0.0865], ["P", "4i", 0.1717, 0, 0.6515], ["P", "4i", 0.4843, 0, 0.8443]], "relaxed_in": "r²SCAN", "before_relaxation": {"source": "a calculated one from the Alexandria database", "space_group": "C2/m", "cell": {"a": 15.436, "b": 4.365, "c": 7.729, "beta": 113.8}, "sites": [["Li", "4i", 0.0242, 0, 0.3443], ["Li", "4i", 0.3191, 0, 0.5518], ["Li", "4i", 0.3995, 0, 0.3105], ["Ba", "4i", 0.1536, 0, 0.0861], ["P", "4i", 0.1717, 0, 0.6513], ["P", "4i", 0.4838, 0, 0.8433]]}}, "notes_on_the_results": {"notes": ["Through its 4 P, Li1 shares a face with 1 Ba, edges with 5 Li and 1 Ba, and corners with 8 Li (Li–P–Li 81 to 165°) and 9 Ba. Through its 4 P, Li2 shares edges with 5 Li and 3 Ba, and corners with 11 Li (Li–P–Li 103 to 165°) and 7 Ba. Through its 3 P, Li3 shares edges with 3 Li and 3 Ba, and corners with 9 Li (Li–P–Li 81 to 153°) and 4 Ba. Through its 7 P, Ba shares faces with 1 Li and 3 Ba, edges with 7 Li and 4 Ba, and corners with 20 Li.", "The relaxed crystal is itself among the listed phases, one from Alexandria.", "No moments survive from a start with parallel spins.", "The band gap is indirect, from a point near k = (0.62, 0, −0.46) to the zone-boundary point k = (0.5, 0.5, −0.5). The least direct gap lies at a point near k = (0.69, 0, −0.54). Here k is in the reciprocal axes of the conventional cell.", "At its size, the gap in r²SCAN is typically 20 to 40% too narrow, by our tests, and can be under half the real one."]}, "run_times": {"relaxation_and_ground_state": ["The learned potential PET-MAD, first guess at the structure, which DFT may not use (12 atoms): 19 s on 4 vCPUs (AMD EPYC).", "r²SCAN single point, 2 runs (12 atoms): 10 s (48 k-points, spin-polarised) and 13 s (200 k-points) on 4 vCPUs (AMD EPYC).", "r²SCAN relaxation (12 atoms, 80 k-points, 6 steps): 8 s on 16 vCPUs (AMD EPYC).", "r²SCAN single point with band energies, 2 runs (12 atoms, 96 k-points): 7 s (bands at 46 k-points) and 13 s (bands at 159 k-points) on 16 vCPUs.", "r²SCAN single point with band energies (12 atoms, 96 k-points, bands at 22 k-points): 10 s on 4 vCPUs (AMD EPYC).", "Together these used 11 vCPU-minutes."]}}